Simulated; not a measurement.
{"formula": "LiScF4", "space_group": "I4_1/a", "property": "infrared spectrum", "method": {"name": "r²SCAN, from the harmonic vibrations at Γ and the Born charges", "program": "dft", "known_error": "In our tests of r²SCAN on 200 measured infrared and Raman lines of 41 crystals, half of the frequencies were within 1.6% and nine in ten within 7%, soft ones worst, but no intensity was compared with a measurement."}, "notes": ["By symmetry, the optical modes are 3Ag + 5Bg + 5Eg, seen in Raman spectra alone; 4Au + 4Eu, seen in infrared spectra alone; and 3Bu, seen in neither.", "Only a few kinds of bond are examined in naming a mode's motion, so it may also stretch others.", "The lines are at their harmonic, transverse frequencies. Stability away from Γ wasn't calculated. Intensities are areas, averaged over directions and for a mole of the formula as it's written. A relative one has the largest as 100, and is null where symmetry forbids the line. Brackets give the direction of the field that is absorbed. Only the main shares of the kinetic energy are given.", "The remaining notes are on the crystal's structure and ground state.", "The measured crystal that matches it was made under high pressure, and may be only metastable at normal pressure.", "The gap of a halide in r²SCAN is typically 25 to 35% too narrow, by our tests."], "values": {"infrared_active_lines": 8, "strongest_line_cm-1": 385, "its_intensity_km_per_mol": 648, "total_intensity_km_per_mol": 2300, "highest_polar_longitudinal_frequency_cm-1": 649, "lines": [{"frequency_cm-1": 157, "symmetry": "Eu (⊥ c)", "relative_intensity": 33, "raman_active": false, "kinetic_energy": "F 87%"}, {"frequency_cm-1": 157, "symmetry": "Ag", "relative_intensity": null, "raman_active": true, "kinetic_energy": "F 100%"}, {"frequency_cm-1": 188, "symmetry": "Bg", "relative_intensity": null, "raman_active": true, "kinetic_energy": "F 71%, Li 17%"}, {"frequency_cm-1": 194, "symmetry": "Au (∥ c)", "relative_intensity": 11, "raman_active": false, "kinetic_energy": "F 73%, Li 27%"}, {"frequency_cm-1": 196, "symmetry": "Eg", "relative_intensity": null, "raman_active": true, "kinetic_energy": "F 95%"}, {"frequency_cm-1": 225, "symmetry": "Ag", "relative_intensity": null, "raman_active": true, "kinetic_energy": "F 100%"}, {"frequency_cm-1": 249, "symmetry": "Bu", "relative_intensity": null, "raman_active": false, "kinetic_energy": "F 100%"}, {"frequency_cm-1": 256, "symmetry": "Eg", "relative_intensity": null, "raman_active": true, "kinetic_energy": "Sc 73%, F 18%"}, {"frequency_cm-1": 265, "symmetry": "Au (∥ c)", "relative_intensity": 64, "raman_active": false, "kinetic_energy": "Sc 64%, F 32%"}, {"frequency_cm-1": 295, "symmetry": "Bg", "relative_intensity": null, "raman_active": true, "kinetic_energy": "F 40%, Sc 36%, Li 25%"}, {"frequency_cm-1": 298, "symmetry": "Eu (⊥ c)", "relative_intensity": 34, "raman_active": false, "kinetic_energy": "F 87%"}, {"frequency_cm-1": 335, "symmetry": "Eg", "relative_intensity": null, "raman_active": true, "kinetic_energy": "F 94%"}, {"frequency_cm-1": 350, "symmetry": "Bg", "relative_intensity": null, "raman_active": true, "kinetic_energy": "F 69%, Sc 16%, Li 15%"}, {"frequency_cm-1": 365, "symmetry": "Au (∥ c)", "relative_intensity": 46, "raman_active": false, "kinetic_energy": "F 52%, Li 47%"}, {"frequency_cm-1": 385, "symmetry": "Eu (⊥ c)", "relative_intensity": 100, "raman_active": false, "kinetic_energy": "F 55%, Sc 45%"}, {"frequency_cm-1": 388, "symmetry": "Bu", "relative_intensity": null, "raman_active": false, "kinetic_energy": "F 100%"}, {"frequency_cm-1": 399, "symmetry": "Au (∥ c)", "relative_intensity": 0, "raman_active": false, "kinetic_energy": "F 84%, Li 16%"}, {"frequency_cm-1": 420, "symmetry": "Eg", "relative_intensity": null, "raman_active": true, "kinetic_energy": "F 45%, Li 35%, Sc 20%"}, {"frequency_cm-1": 438, "symmetry": "Bg", "relative_intensity": null, "raman_active": true, "kinetic_energy": "F 65%, Sc 30%"}, {"frequency_cm-1": 478, "symmetry": "Bg", "relative_intensity": null, "raman_active": true, "kinetic_energy": "F 56%, Li 38%", "motion": "stretches Li–F"}, {"frequency_cm-1": 482, "symmetry": "Bu", "relative_intensity": null, "raman_active": false, "kinetic_energy": "F 100%"}, {"frequency_cm-1": 485, "symmetry": "Ag", "relative_intensity": null, "raman_active": true, "kinetic_energy": "F 100%"}, {"frequency_cm-1": 487, "symmetry": "Eu (⊥ c)", "relative_intensity": 67, "raman_active": false, "kinetic_energy": "Li 86%", "motion": "stretches Li–F"}, {"frequency_cm-1": 528, "symmetry": "Eg", "relative_intensity": null, "raman_active": true, "kinetic_energy": "Li 52%, F 48%", "motion": "stretches Li–F"}]}, "structure": {"origin_choice": 2, "cell": {"a": 4.971, "c": 10.05}, "sites": [["Li", "4a", 0, 0.25, 0.125], ["Sc", "4b", 0, 0.25, 0.625], ["F", "16f", 0.1761, 0.0379, 0.7949]], "relaxed_in": "r²SCAN", "starting_structure": "a measured one from the Crystallography Open Database"}, "ground_state": {"method": "r²SCAN", "program": "dft", "energy_above_hull_meV_per_atom": 0, "magnetic_order": "none"}, "notes_on_the_results": {"notes": ["The Born charges, as means over directions and each element's atoms, are 1.11 for Li, 3.58 for Sc and −1.17 for F. A line's dipole needn't follow from the mean Born charges, since their principal values run from −1.67 to −0.73 for F."]}, "run_times": {"this_property": ["r²SCAN DFPT Γ-point phonons, permittivity and Born charges with their ground state (12 atoms, 75 k-points, further k-points of its own for the field's response): 16 s on 16 vCPUs (AMD EPYC)."]}}